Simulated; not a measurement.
{"material": "amorphous SiO₂/largely crystalline HfO₂ with an oxide layer of 50% Lu and 50% Y", "family": "dipole layers between amorphous silica and largely crystalline hafnia", "design": {"dopant": "Lu", "codopant": "Y", "share": 50}, "added_cations_1e14_per_cm2": {"Lu": 3.63, "Y": 3.63}, "method": "Learned potentials made this structure. NEP89 quenched the two films, and PET-MAD relaxed them, and then, with every mass set to 25 u, melted the middle of the stack at 5000 K, held it at 3200 K for 4.5 ps, cooled it to 1400 K in 9 ps and then to 100 K, and relaxed it. r²SCAN at 500 eV (PAW, Γ point, dipole correction) then relaxed it for up to 12 steps, towards 0.12 eV/Å. Atoms tagged 0 stayed where the potentials put them, and those tagged 2 moved as one body. The undoped stacks' and crystalline oxides' values were calculated beforehand in the DFT code, with the same PAW files. A threshold shift is the vacuum step of a blank, which is the same stack with a layer of HfO₂, less this stack's.", "check_against_measurements": "This method missed its check: for six elements, differences between mean shifts were 0.32 V off, where 0.25 was allowed and predicting no change gives 0.44. That supports a large change's direction, and not its size. The other quantities are unchecked. No measured shift was compared for Lu. Measured with Y alone, in other stacks: −0.14 V for 0.1 nm of its oxide, and −0.22 V for 0.7 nm (Zheng et al., IEEE Transactions on Electron Devices, 2022).", "limits": "There is no silicon channel, gate metal or fixed charge, and the layer was put at the interface by hand. The potentials have no explicit long-range electrostatics. PET-MAD's energies favour large dipoles more than r²SCAN's do, so it probably exaggerates differences between layers. The slab's free faces can set its gap. The melt's height is fixed by an assumed volume for each oxide, which the added thickness mostly repeats.", "note": "This is one small glass. Its step scatters from glass to glass by 0.6 to 1.2 V, depending on the layer, so only the mean of many is a prediction. A state's shares are as the DFT code divides it among the atoms, and another division would give other shares.", "zero_of_the_shifts": "The blank only adds HfO₂ to HfO₂, which should shift nothing, yet its vacuum step lies 0.26 ± 0.05 V from that of the stack with no layer, for an unknown cause. So the zero of these shifts is unsure by about that much, and those from the blank were mostly more negative than the measured ones.", "threshold_shift_of_all_cells_V": {"mean": -0.373, "standard_error": 0.077, "cells": 128, "mean_from_the_stack_with_no_layer": -0.108}, "r2SCAN": {"vacuum_step_hafnia_less_silica_eV": -1.744, "slab_gap_eV": 3.925, "highest_filled_state_shares": {"Si": 0.02, "O": 0.93, "Hf": 0.0, "Y": 0.01, "Lu": 0.03}, "lowest_empty_state_shares": {"Si": 0.0, "O": 0.4, "Hf": 0.6, "Y": 0.0, "Lu": 0.0}, "threshold_shift_V": 0.371, "largest_force_left_eV_per_angstrom": 0.412, "dopants": {"Lu": {"effective_coordination_number": 5.45, "oxygen_bond_angstrom": 2.236, "share_of_its_oxygens_on_Si": 0.71, "share_of_its_oxygens_on_Hf": 0.43}, "Y": {"effective_coordination_number": 5.16, "oxygen_bond_angstrom": 2.286, "share_of_its_oxygens_on_Si": 0.65, "share_of_its_oxygens_on_Hf": 0.55}}, "Si_O_Si_bridges": 37, "oxygens_on_one_Si": 23, "O_O_bonds": 0}, "structure_from_the_learned_potentials": {"cell_angstrom": [10.5, 10.5, 29.0], "elements": "Si Si Si O Si O Si O O O O Si Si Si Si O O Si O Si Si O O Si O Si O O Si O O Si O Si O Si Si O Si Si Si O O O O O O O O Si O O O O Si O O O O O O O O O O O O O O O O O O Hf Hf O O O O O O O O O Hf O O O O O O O O Hf O O O Hf O Hf O O Hf O Hf Hf Hf O O O Hf O O Hf Hf O O Hf O O Hf Hf O O O Hf Hf O O Hf Hf O Hf O O O O Hf Hf O O Hf O O O O Y O O Y Lu O O O Lu O Lu O Y Y O O Lu O", "tags": "10111100011101110101110110100110100001000111000001010100100100000101011121111211211122212221211122121122112222222211222211212111121121211212122111111111111111111111", "positions_angstrom": [[3.088, 7.082, 11.238], [4.583, 10.281, 6.141], [6.145, 6.824, 11.336], [1.0, 0.167, 11.466], [3.761, 6.971, 16.338], [8.218, 4.0, 10.143], [7.96, 3.932, 8.526], [3.571, 0.845, 5.383], [2.392, 4.998, 7.645], [2.027, 2.317, 14.379], [6.0, 6.815, 9.719], [8.389, 8.904, 11.801], [2.43, 1.911, 5.9], [3.693, 9.663, 14.786], [4.512, 2.85, 10.562], [2.86, 0.564, 9.768], [4.439, 0.126, 7.744], [0.461, 1.872, 14.731], [9.932, 1.533, 7.399], [7.154, 4.054, 11.391], [1.816, 9.902, 10.291], [4.596, 6.94, 11.863], [4.771, 2.489, 8.921], [9.45, 6.904, 15.301], [3.03, 3.276, 10.981], [3.667, 1.329, 8.545], [3.121, 6.356, 9.78], [2.744, 3.464, 5.472], [8.448, 7.494, 6.698], [7.846, 10.441, 12.052], [9.96, 8.446, 15.663], [3.612, 7.319, 6.428], [2.0, 6.601, 12.368], [7.721, 10.218, 5.959], [0.664, 5.128, 5.779], [2.115, 6.365, 8.476], [6.062, 6.389, 8.166], [5.645, 3.932, 10.834], [2.249, 4.91, 6.02], [8.604, 1.15, 8.253], [9.87, 1.815, 5.795], [0.433, 1.101, 16.185], [0.819, 9.287, 9.188], [9.198, 8.367, 10.445], [9.361, 3.34, 5.458], [0.924, 1.578, 5.33], [7.606, 2.42, 8.068], [9.434, 7.773, 7.976], [8.337, 8.736, 5.657], [10.271, 8.03, 9.283], [4.711, 6.505, 7.306], [5.275, 9.956, 14.351], [7.852, 10.403, 7.572], [2.54, 9.954, 13.698], [9.651, 4.77, 6.201], [9.295, 4.494, 7.774], [0.707, 6.672, 9.29], [6.132, 10.405, 5.614], [3.072, 6.178, 5.372], [7.536, 2.805, 12.354], [4.128, 8.732, 5.842], [7.008, 7.414, 7.391], [8.808, 6.131, 5.867], [6.715, 4.896, 8.156], [2.352, 7.602, 7.438], [9.512, 8.688, 12.909], [8.712, 0.802, 5.216], [2.634, 8.669, 11.012], [2.51, 1.845, 7.527], [9.04, 0.986, 9.76], [7.04, 5.583, 11.953], [0.587, 2.916, 12.298], [8.876, 1.703, 23.711], [8.996, 7.082, 19.496], [9.137, 10.328, 16.021], [1.829, 5.246, 19.494], [7.679, 8.853, 19.693], [8.846, 3.453, 21.756], [1.938, 4.921, 15.504], [10.263, 3.423, 17.892], [1.191, 8.689, 23.784], [5.099, 7.611, 17.079], [7.694, 3.912, 18.296], [5.171, 2.468, 17.245], [5.0, 5.191, 22.241], [8.879, 8.695, 23.72], [8.843, 10.442, 21.764], [7.203, 9.701, 16.698], [6.12, 3.444, 21.944], [3.63, 1.695, 23.723], [8.849, 6.953, 21.755], [4.877, 4.412, 19.546], [0.876, 6.947, 21.955], [3.007, 3.692, 19.639], [2.212, 9.646, 18.876], [9.573, 5.221, 20.146], [3.632, 8.686, 23.711], [7.59, 6.944, 23.337], [2.5, 3.502, 17.646], [10.256, 5.199, 22.242], [9.678, 5.59, 16.328], [10.124, 3.287, 14.881], [7.584, 3.448, 23.337], [3.597, 6.924, 21.763], [6.172, 8.734, 18.379], [8.755, 0.03, 19.721], [10.256, 8.694, 22.254], [3.59, 10.448, 21.766], [3.591, 3.435, 21.757], [3.63, 5.182, 23.717], [10.256, 1.696, 22.249], [1.189, 1.697, 23.779], [1.186, 5.197, 23.775], [7.587, 10.446, 23.345], [3.82, 0.045, 19.646], [7.825, 7.028, 15.147], [0.868, 3.446, 21.958], [2.341, 10.442, 23.354], [6.44, 8.692, 23.768], [0.869, 10.444, 21.971], [9.13, 3.352, 19.583], [6.624, 6.147, 16.375], [6.435, 5.195, 23.766], [3.354, 8.045, 15.177], [8.876, 5.203, 23.708], [1.105, 5.139, 17.347], [6.018, 2.87, 18.934], [7.417, 6.869, 18.128], [4.978, 1.713, 20.199], [2.339, 6.938, 23.348], [5.674, 0.703, 16.161], [7.67, 1.714, 19.577], [4.999, 1.696, 22.246], [9.652, 10.363, 17.962], [6.437, 1.701, 23.77], [10.196, 1.607, 20.078], [7.974, 1.599, 16.068], [5.008, 8.69, 22.244], [8.696, 3.485, 16.327], [6.115, 10.445, 21.96], [5.278, 0.028, 18.185], [2.34, 3.442, 23.345], [6.122, 6.941, 21.946], [0.094, 6.86, 18.339], [4.583, 5.614, 15.844], [4.719, 1.536, 11.566], [3.705, 3.402, 15.746], [2.586, 6.748, 17.433], [10.384, 6.491, 14.039], [1.069, 1.063, 18.239], [1.749, 7.565, 19.402], [7.095, 4.386, 15.739], [6.972, 8.105, 11.83], [3.683, 0.106, 16.123], [0.963, 8.382, 13.377], [2.513, 1.722, 19.66], [2.376, 1.674, 12.24], [10.225, 8.654, 20.164], [1.033, 4.729, 13.487], [9.476, 1.511, 11.745], [4.848, 8.762, 20.02], [5.263, 2.066, 14.677], [6.172, 1.082, 12.941], [10.008, 0.754, 14.006]]}, "structure_after_r2SCAN": {"cell_angstrom": [10.5, 10.5, 29.0], "elements": "Si Si Si O Si O Si O O O O Si Si Si Si O O Si O Si Si O O Si O Si O O Si O O Si O Si O Si Si O Si Si Si O O O O O O O O Si O O O O Si O O O O O O O O O O O O O O O O O O Hf Hf O O O O O O O O O Hf O O O O O O O O Hf O O O Hf O Hf O O Hf O Hf Hf Hf O O O Hf O O Hf Hf O O Hf O O Hf Hf O O O Hf Hf O O Hf Hf O Hf O O O O Hf Hf O O Hf O O O O Y O O Y Lu O O O Lu O Lu O Y Y O O Lu O", "tags": "10111100011101110101110110100110100001000111000001010100100100000101011121111211211122212221211122121122112222222211222211212111121121211212122111111111111111111111", "positions_angstrom": [[3.339, 7.16, 11.096], [4.583, 10.281, 6.141], [6.314, 6.793, 11.33], [1.256, -0.163, 11.595], [4.466, 7.202, 16.258], [8.361, 4.036, 10.101], [7.96, 3.932, 8.526], [3.571, 0.845, 5.383], [2.392, 4.998, 7.645], [2.536, 2.572, 14.198], [6.116, 6.824, 9.722], [8.518, 8.867, 11.822], [2.43, 1.911, 5.9], [4.116, 9.966, 14.877], [4.637, 2.869, 10.555], [2.826, 0.671, 9.795], [4.439, 0.126, 7.744], [0.849, 2.177, 14.288], [9.932, 1.533, 7.399], [7.346, 4.035, 11.371], [1.994, 9.814, 10.237], [4.765, 6.865, 11.834], [4.771, 2.489, 8.921], [10.037, 7.07, 15.18], [3.23, 3.345, 11.151], [3.667, 1.329, 8.545], [3.198, 6.314, 9.716], [2.744, 3.464, 5.472], [8.448, 7.494, 6.698], [8.006, 10.418, 12.032], [10.654, 8.618, 15.422], [3.612, 7.319, 6.428], [2.212, 6.878, 12.219], [7.721, 10.218, 5.959], [0.664, 5.128, 5.779], [2.115, 6.365, 8.476], [6.062, 6.389, 8.166], [5.848, 3.864, 10.804], [2.249, 4.91, 6.02], [8.604, 1.15, 8.253], [9.87, 1.815, 5.795], [0.839, 1.608, 15.9], [0.903, 9.244, 9.203], [9.258, 8.339, 10.441], [9.361, 3.34, 5.458], [0.924, 1.578, 5.33], [7.606, 2.42, 8.068], [9.434, 7.773, 7.976], [8.337, 8.736, 5.657], [10.308, 8.015, 9.266], [4.711, 6.505, 7.306], [5.719, 10.2, 14.505], [7.852, 10.403, 7.572], [3.061, 10.171, 13.654], [9.651, 4.77, 6.201], [9.295, 4.494, 7.774], [0.722, 6.647, 9.292], [6.132, 10.405, 5.614], [3.072, 6.178, 5.372], [7.801, 2.771, 12.279], [4.128, 8.732, 5.842], [7.008, 7.414, 7.391], [8.808, 6.131, 5.867], [6.715, 4.896, 8.156], [2.352, 7.602, 7.438], [9.669, 8.723, 12.896], [8.712, 0.802, 5.216], [3.137, 8.736, 10.659], [2.51, 1.845, 7.527], [9.096, 0.972, 9.744], [7.202, 5.552, 11.947], [0.854, 2.599, 12.506], [9.723, 1.864, 23.499], [9.778, 7.249, 19.305], [9.809, 10.552, 15.831], [2.59, 5.348, 19.402], [8.562, 9.089, 19.442], [9.693, 3.614, 21.544], [2.506, 5.145, 15.268], [11.016, 3.689, 17.659], [2.038, 8.85, 23.572], [5.819, 7.789, 16.991], [8.477, 4.127, 18.184], [5.905, 2.708, 17.156], [5.847, 5.352, 22.029], [9.726, 8.856, 23.508], [9.69, 10.603, 21.552], [7.965, 9.898, 16.553], [6.967, 3.605, 21.732], [4.477, 1.856, 23.511], [9.696, 7.114, 21.543], [5.669, 4.598, 19.406], [1.723, 7.108, 21.743], [3.794, 3.83, 19.395], [3.057, 9.696, 18.688], [10.374, 5.392, 19.951], [4.479, 8.847, 23.499], [8.437, 7.105, 23.125], [3.255, 3.76, 17.404], [11.103, 5.36, 22.03], [10.295, 5.8, 16.224], [10.531, 3.61, 14.552], [8.432, 3.609, 23.125], [4.444, 7.085, 21.551], [7.002, 8.932, 18.202], [9.753, 0.209, 19.471], [11.103, 8.855, 22.042], [4.438, 10.609, 21.554], [4.438, 3.596, 21.545], [4.477, 5.343, 23.505], [11.104, 1.857, 22.037], [2.036, 1.858, 23.567], [2.034, 5.358, 23.563], [8.434, 10.607, 23.133], [4.598, 0.188, 19.448], [8.42, 7.238, 15.076], [1.715, 3.607, 21.746], [3.188, 10.603, 23.142], [7.288, 8.853, 23.556], [1.716, 10.605, 21.759], [9.989, 3.503, 19.38], [7.266, 6.299, 16.292], [7.282, 5.356, 23.554], [3.901, 8.362, 15.27], [9.724, 5.364, 23.496], [1.784, 5.328, 17.16], [6.842, 3.073, 18.808], [8.135, 7.038, 18.012], [5.815, 1.835, 19.992], [3.186, 7.099, 23.136], [6.473, 1.022, 16.086], [8.548, 1.834, 19.284], [5.846, 1.857, 22.035], [10.605, 10.512, 17.683], [7.284, 1.862, 23.558], [11.064, 1.802, 19.902], [8.489, 1.802, 15.968], [5.855, 8.851, 22.032], [9.364, 3.68, 16.2], [6.962, 10.606, 21.748], [5.925, 0.143, 17.883], [3.187, 3.603, 23.134], [6.969, 7.102, 21.734], [0.874, 7.027, 18.154], [5.229, 5.872, 15.641], [4.888, 1.5, 11.482], [4.331, 3.647, 15.506], [3.345, 6.837, 17.352], [10.86, 6.601, 13.873], [2.146, 1.062, 17.6], [2.539, 7.668, 19.287], [7.734, 4.547, 15.649], [7.1, 8.078, 11.882], [3.902, 0.529, 16.101], [1.19, 8.642, 13.285], [3.334, 1.845, 19.249], [2.742, 1.481, 12.252], [11.067, 8.806, 19.966], [1.568, 4.884, 13.323], [9.669, 1.377, 11.716], [5.73, 8.966, 19.849], [5.823, 2.267, 14.56], [6.403, 1.115, 12.841], [10.37, 0.784, 13.931]]}, "run_times": ["melt and quench of 2 cells with the learned potential PET-MAD, 64 runs (164 atoms): 2,047 to 5,212 s each on 4 vCPUs (AMD EPYC, Intel Xeon).", "r²SCAN relaxation, 128 runs (164 atoms): 135 to 1,045 s each on 16 vCPUs (AMD EPYC, Intel Xeon).", "HSE06 single point, 4 runs (164 atoms): 810 to 1,024 s each on 16 vCPUs (Intel Xeon)."]}